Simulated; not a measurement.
{"formula": "PtHg", "space_group": "P4/mmm", "property": "sound speeds, the Debye temperature, and rough estimates of the thermal conductivity", "method": {"name": "Christoffel's equation for sound, starting from the crystal as relaxed in SCAN", "program": "VASP 6.6.1", "run_in": "SCAN", "by_quantity": ["Debye temperature, longitudinal speed of sound, transverse speed of sound: SCAN, from the elastic constants"], "in_general": "The elastic constants, from strained cells in the ground state's own method, give the speeds and the Debye temperature. Cahill's model gives the conductivity of a glass, and Slack's formula a rough one for the crystal, with no scattering calculated and the anharmonicity guessed from Poisson's ratio. In our test on 51 measured crystals, with r²SCAN's elastic constants, Slack's was typically off by a factor of 2.6, either way. The ground state's own program gives the stresses. Our own scripts fit the elastic constants to them, and apply the published formulas."}, "values": {"longitudinal_sound_speed_of_a_polycrystal_in_km/s": 3.34, "shear_sound_speed_of_a_polycrystal_in_km/s": 1.23, "Debye_mean_of_the_sound_speeds_in_km/s": 1.38, "highest_sound_speed_in_any_direction_in_km/s": 3.57, "lowest_sound_speed_in_any_direction_in_km/s": 0.95, "acoustic_impedance_of_a_polycrystal_in_MRayl": 63.5, "Debye_temperature_from_the_elastic_constants_in_K": 159, "least_lattice_thermal_conductivity_at_300_K_by_Cahill's_model_in_W/(m_K)": 0.46, "lattice_thermal_conductivity_at_300_K_by_Slack's_formula_in_W/(m_K)": null}, "structure": {"cell": {"a": 2.958, "c": 3.946}, "sites": [["Pt", "1a", 0, 0, 0], ["Hg", "1d", 0.5, 0.5, 0.5]], "relaxed_in": "SCAN", "starting_structure": "a measured one from the Crystallography Open Database"}, "notes_on_the_results": {"notes": ["Sound, from the elastic constants by VASP's SCAN: in a polycrystal 3.34 km/s lengthwise and 1.23 in shear, from a bulk modulus of 173 GPa, a shear modulus of 29.0 GPa and a density of 19.03 g/cm³. Its acoustic impedance is 63.5 MRayl.", "The three waves' speeds in km/s are 3.57, 1.16 and 0.95 along a; 3.34, 1.16 and 1.16 along c. Over all directions they range from 0.95 to 3.57.", "Debye temperature: 159 K, from a mean speed of 1.38 km/s, which is over the single crystal's directions and weights the slowest waves most.", "Cahill's model gives 0.46 W/(m K) at 300 K for the conductivity that its lattice would have as a glass, which is roughly the least that it could have.", "In SCAN it is a metal, whose electrons carry and scatter heat, so Slack's estimate is left out."]}, "run_times": {"this_calculation": ["The learned potential PET-OMat, finite-difference Hessian to precondition DFT's relaxation, 4 runs (2 atoms): 1 s each on 4 vCPUs (Intel Xeon), summing to 4 s.", "VASP, SCAN relaxation in a fixed cell for the elastic constants, 4 runs (2 atoms, 16,464 k-points, 1 step): 2.5 to 16 min each on 32 vCPUs, summing to 31 min.", "Together these used 17 vCPU-hours."]}}